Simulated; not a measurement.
{"reaction": "Hf(OtBu)4 + H2S → Hf(OtBu)3(SH) + tBuOH", "what": "Exchange of OtBu in tetrakis(tert-butoxo)hafnium with H2S, in the gas", "ligands": {"OtBu": "tert-butoxo", "SH": "sulfanyl"}, "about": "Each species is calculated as one uncharged molecule in vacuum, in its lowest form found, whatever its form in a real solid, liquid or vapour. Molecules are chosen to fill series, and some have never been made.", "series": ["Exchange of OtBu in M(OtBu)4 with H2S, in the gas", "Exchange of X in HfX4 with H2S, in the gas", "Exchange of OtBu in Hf(OtBu)4 with a co-reactant, in the gas"], "method": {"program": "The DFT code, in Gaussian basis sets, with all electrons and scalar relativity (X2C).", "structures": "Shapes, conformers and spins were searched with the learned potential OrbMol-v2. The lowest few of each spin were then relaxed in PBE0-D3(BJ), which also gave the harmonic vibrations. That used x2c-TZVPPall on C and H, and the energies' basis on other atoms.", "energies": "Single points on those structures, each with a search for lower electronic states, in x2c-TZVPPall (quadruple zeta from K on) with added diffuse functions, and with no counterpoise correction. Open shells are unrestricted, and so is a singlet where that lowers it. Each species has the spin that is lowest in ωB97M-V, which is the main method. ωB97M(2) is a double hybrid.", "thermal_terms": "An ideal gas at 1 bar, of rigid rotors with PBE0-D3(BJ)'s unscaled harmonic vibrations. The entropy of modes under about 100 cm⁻¹ is damped by Grimme's formula. Only one conformer counts, so entropies and free energies of floppy molecules are rough. All the methods share these terms, and the spin–orbit shift.", "charges_and_bond_orders": "Intrinsic charges and spin populations come from the DFT code's own form of intrinsic atomic orbitals, and bond orders are Wiberg–Mayer indices in similar orbitals.", "spin_orbit_coupling": "Its shift is that of self-consistent two-component PBE0, in a triple-zeta basis with spin–orbit core potentials on heavy atoms. A light degenerate radical has its first-order lowering instead, and a free F, Cl or Br atom has its hydride's shift plus that lowering (an atom's from the DFT code's built-in PBE atom)."}, "check_against_measurements": "This reaction counts as unchecked, as the check had too few cases like it. On 30 measured exchange enthalpies (nearly all the mean, per ligand, of replacing all of a centre's halides, methyls or hydrides with HF or water), ωB97M-V is off by a mean of 5 kJ/mol (11%), and passes the marks that were set beforehand.", "check_of_the_search": "Of 139 random reactions that were searched again, with 2.5 times the effort and other random starts, 0 of 263 species and 2 of 32 saddles came out over 4 kJ/mol lower. The largest fall in a barrier was 41 kJ/mol (13%). The reaction enthalpies moved by a mean of 0.1 kJ/mol (0.04%). That leaves out 1 whose repeat hadn't ended.", "products_less_reactants": {"enthalpy_at_298_K_kJ_per_mol": {"ωB97M-V": 37.5, "PBE0-D3(BJ)": 30.3, "r²SCAN-D4": 33.7, "ωB97M(2)": 37.4}, "agreement": "The 4 values agree on its sign. They span 7 kJ/mol, or 19% of ωB97M-V's.", "its_parts_kJ_per_mol": {"ωB97M-V electronic energy": 29.5, "spin–orbit shift": -0.2, "PBE0-D3(BJ) zero-point energy": 11.8, "heating to 298 K": -3.5}, "PBE0-D3(BJ)_entropy_at_298_K_J_per_mol_K": 11, "ωB97M-V_Gibbs_energy_at_1_bar_kJ_per_mol": {"298 K": 34, "500 K": 30, "700 K": 25}, "D3(BJ)_dispersion's_part_of_PBE0's_value_kJ_per_mol": 5.2}, "barrier": {"path": "One step, in the reactant's spin, in which one molecule of the co-reactant binds to the centre, and passes a hydrogen to the leaving ligand's donor atom. No other mechanism was searched, and one may be faster. Any complex of the two reactants isn't calculated here. Where a Lewis acid meets a base such as NH3 or H2O, the barrier from their complex can be higher by 100 kJ/mol or more.", "search": "It's the lowest found in 48 tries with the learned potential OrbMol-v2, refined in PBE0-D3(BJ). Only the potential's own saddle, which lies close by, was followed downhill to both sides.", "check_against_measurements": "This kind of step is unchecked, as the check had no such case. A check on 9 measured activation energies (of β-hydride elimination from alkyls of B, Al and Ga, and of the decay of SiH4, Si2H6 and GeH4) missed its marks, as only 5 gave a saddle in PBE0. With ωB97M-V added for such saddles, 9 of the same cases give one, and ωB97M-V is off by a mean of 10 kJ/mol (6.3%), and most on Si2H6, whose saddle lies under its products. Its changes between like molecules are 83% off, and too few are clear for a verdict.", "notes": ["In enthalpy the saddle lies below the separate products, so parting those takes more than this barrier."], "from_the_separate_reactants_to_the_saddle_without_tunnelling": {"enthalpy_at_298_K_kJ_per_mol": {"ωB97M-V": 6.1, "PBE0-D3(BJ)": -3.8, "r²SCAN-D4": -6.0, "ωB97M(2)": 6.8}, "agreement": "The 4 values disagree on its sign. They span 13 kJ/mol, or 209% of ωB97M-V's.", "its_parts_kJ_per_mol": {"ωB97M-V electronic energy": 9.2, "spin–orbit shift": 0.0, "PBE0-D3(BJ) zero-point energy": 1.9, "heating to 298 K": -5.0}, "PBE0-D3(BJ)_entropy_at_298_K_J_per_mol_K": -201, "ωB97M-V_Gibbs_energy_at_1_bar_kJ_per_mol": {"298 K": 66, "500 K": 107, "700 K": 148}, "D3(BJ)_dispersion's_part_of_PBE0's_value_kJ_per_mol": -27.4}, "saddle_in_PBE0-D3(BJ)": {"imaginary_wavenumber_cm⁻¹": 786, "breaking": [{"bond": "S–H", "length_Å": 1.562, "order": 0.57}, {"bond": "Hf–O", "length_Å": 2.076, "order": 0.59}], "forming": [{"bond": "O–H", "length_Å": 1.289, "order": 0.33}, {"bond": "Hf–S", "length_Å": 2.926, "order": 0.28}], "moving_hydrogen's_intrinsic_charge_e": 0.24, "centre's_intrinsic_charge_e": 1.51, "atoms_Å": "Hf 0.000 0.000 0.000; C 1.255 -3.680 -1.019; C 1.786 -2.734 0.050; C 3.107 -2.117 -0.393; C 1.961 -3.465 1.374; O 0.851 -1.704 0.235; H 0.300 -4.106 -0.706; H 1.100 -3.138 -1.953; H 1.954 -4.498 -1.203; H 3.460 -1.407 0.358; H 2.973 -1.583 -1.336; H 3.872 -2.882 -0.536; H 1.009 -3.885 1.704; H 2.315 -2.773 2.141; H 2.682 -4.278 1.282; C -1.206 -1.369 3.211; C -2.205 -1.356 2.063; C -3.558 -0.847 2.528; C -2.329 -2.735 1.438; O -1.728 -0.457 1.057; H -0.231 -1.712 2.859; H -1.096 -0.367 3.628; H -1.538 -2.038 4.007; H -3.972 -1.506 3.293; H -4.258 -0.806 1.692; H -3.468 0.155 2.951; H -3.036 -2.711 0.607; H -2.683 -3.461 2.173; H -1.360 -3.064 1.061; C 3.357 1.688 1.727; C 1.961 2.223 1.440; C 2.020 3.397 0.473; C 1.264 2.628 2.732; O 1.213 1.194 0.845; H 3.299 0.826 2.395; H 3.979 2.451 2.198; H 3.837 1.373 0.799; H 1.010 3.741 0.243; H 2.502 3.093 -0.458; H 2.584 4.227 0.901; H 1.813 3.423 3.241; H 1.192 1.771 3.404; H 0.256 2.988 2.517; C 0.678 -0.555 -4.024; C 0.097 0.605 -3.227; C -1.261 1.009 -3.785; C 1.050 1.792 -3.234; O -0.078 0.180 -1.901; H 1.641 -0.855 -3.606; H 0.827 -0.278 -5.069; H 0.004 -1.413 -3.985; H -1.955 0.169 -3.730; H -1.177 1.323 -4.827; H -1.671 1.838 -3.206; H 2.016 1.502 -2.815; H 1.211 2.161 -4.249; H 0.642 2.603 -2.629; S -1.967 2.154 0.218; H -2.149 0.746 0.869; H -2.671 1.822 -0.874"}}, "rates": {"method": "Transition-state theory for this one path, with no tunnelling or recrossing, for a free precursor molecule in 100 Pa of the co-reactant. It's capped where the step or its reverse would outrun the collisions of hard spheres 5 Å across. Where the two bind by over about 90 kJ/mol, most of the precursor can be held as their complex, and reacts more slowly than this. It's the forward rate alone, in the high-pressure limit, so a small molecule at a reactor's pressure can be far slower, and a surface far faster. The rates aren't checked against measurements, and an error of 10 kJ/mol changes one 8-fold at 300 °C. The methods share their entropies, whose error can be tenfold too, and isn't in the spread.", "200 °C": {"log10_of_the_rate_per_s": {"ωB97M-V": -1.2, "PBE0-D3(BJ)": -0.2, "r²SCAN-D4": 0.1, "ωB97M(2)": -1.3}, "spread_across_methods_in_powers_of_ten": 1.4, "in_ωB97M-V": {"set_by": "the saddle", "ΔH_kJ_per_mol": 7, "log10_of_the_prefactor_of_exp(−ΔH/RT)_per_s": -0.5}}, "300 °C": {"log10_of_the_rate_per_s": {"ωB97M-V": -1.0, "PBE0-D3(BJ)": -0.1, "r²SCAN-D4": 0.1, "ωB97M(2)": -1.1}, "spread_across_methods_in_powers_of_ten": 1.2, "in_ωB97M-V": {"set_by": "the saddle", "ΔH_kJ_per_mol": 8, "log10_of_the_prefactor_of_exp(−ΔH/RT)_per_s": -0.3}}, "400 °C": {"log10_of_the_rate_per_s": {"ωB97M-V": -0.9, "PBE0-D3(BJ)": -0.1, "r²SCAN-D4": 0.1, "ωB97M(2)": -0.9}, "spread_across_methods_in_powers_of_ten": 1.0, "in_ωB97M-V": {"set_by": "the saddle", "ΔH_kJ_per_mol": 9, "log10_of_the_prefactor_of_exp(−ΔH/RT)_per_s": -0.2}}}, "species": [{"species": "Hf(OtBu)4", "name": "tetrakis(tert-butoxo)hafnium", "formula": "C16H36HfO4", "spin": "singlet", "starts_relaxed": {"by the learned potential": 48, "by DFT, until clearly higher": 2}, "in_PBE0-D3(BJ)": {"bonds_to_the_centre": [{"ligand": "OtBu", "count": 4, "distances_Å": {"Hf–O": 1.914}, "bond_order": 0.98, "relaxed_force_constant_N_per_m": 406, "ligand's_intrinsic_charge_e": -0.38}], "angles_degrees": {"O–Hf–O": [109, 110]}, "centre's_charge_e": {"intrinsic": 1.53, "Bader": 2.68}, "dipole_moment_D": 0.4, "highest_filled_level_eV": -7.34, "orbital_gap_eV": 6.98, "zero_point_energy_kJ_per_mol": 1314.9, "entropy_at_298_K_J_per_mol_K": 841, "strongest_harmonic_infrared_bands_[cm⁻¹,km/mol]": [[1078, 1218], [1232, 1232], [3045, 191], [3130, 214], [3134, 421]], "atoms_Å": "Hf 0.000 0.000 0.000; C 1.222 -3.843 0.544; C 1.893 -2.708 -0.216; C 2.101 -3.090 -1.675; C 3.221 -2.341 0.434; O 1.053 -1.589 -0.169; H 1.047 -3.549 1.581; H 0.259 -4.082 0.089; H 1.841 -4.742 0.538; H 2.556 -2.261 -2.220; H 1.142 -3.322 -2.143; H 2.751 -3.963 -1.765; H 3.061 -2.038 1.471; H 3.682 -1.507 -0.098; H 3.912 -3.185 0.422; C -3.857 -0.932 1.239; C -2.553 -0.692 1.987; C -2.130 -1.948 2.737; C -2.697 0.480 2.948; O -1.559 -0.377 1.051; H -4.135 -0.040 0.674; H -3.741 -1.760 0.537; H -4.668 -1.173 1.929; H -2.882 -2.241 3.472; H -1.186 -1.775 3.258; H -1.989 -2.774 2.037; H -1.748 0.670 3.454; H -3.459 0.279 3.703; H -2.979 1.382 2.402; C 3.173 1.694 1.872; C 1.826 2.311 1.518; C 2.011 3.485 0.566; C 1.094 2.753 2.777; O 1.050 1.339 0.875; H 3.031 0.835 2.531; H 3.816 2.416 2.378; H 3.679 1.351 0.968; H 1.041 3.902 0.291; H 2.513 3.155 -0.345; H 2.610 4.274 1.026; H 1.660 3.517 3.315; H 0.944 1.901 3.443; H 0.116 3.163 2.519; C -0.053 0.164 -4.022; C -0.754 1.090 -3.037; C -2.258 1.088 -3.280; C -0.198 2.504 -3.146; O -0.516 0.620 -1.740; H 1.021 0.152 -3.827; H -0.215 0.489 -5.052; H -0.432 -0.854 -3.916; H -2.654 0.077 -3.172; H -2.495 1.449 -4.282; H -2.756 1.731 -2.552; H 0.874 2.503 -2.943; H -0.361 2.916 -4.144; H -0.684 3.156 -2.418"}}, {"species": "H2S", "name": "hydrogen sulfide", "formula": "H2S", "smiles": "S", "spin": "singlet"}, {"species": "Hf(OtBu)3(SH)", "name": "tris(tert-butoxo)(sulfanyl)hafnium", "formula": "C12H28HfO3S", "spin": "singlet", "starts_relaxed": {"by the learned potential": 48, "by DFT, until clearly higher": 2}, "in_PBE0-D3(BJ)": {"bonds_to_the_centre": [{"ligand": "OtBu", "count": 3, "distances_Å": {"Hf–O": 1.897}, "bond_order": 1.06, "relaxed_force_constant_N_per_m": 417, "ligand's_intrinsic_charge_e": -0.33}, {"ligand": "SH", "count": 1, "distances_Å": {"Hf–S": 2.475}, "bond_order": 0.91, "relaxed_force_constant_N_per_m": 174, "ligand's_intrinsic_charge_e": -0.41}], "angles_degrees": {"O–Hf–O": [109, 111], "O–Hf–S": [106, 110, 111]}, "centre's_charge_e": {"intrinsic": 1.43, "Bader": 2.57}, "dipole_moment_D": 3.61, "highest_filled_level_eV": -6.74, "orbital_gap_eV": 6.3, "zero_point_energy_kJ_per_mol": 1010.3, "entropy_at_298_K_J_per_mol_K": 735, "strongest_harmonic_infrared_bands_[cm⁻¹,km/mol]": [[1074, 858], [1224, 714], [1266, 256], [3131, 138], [3137, 290]], "atoms_Å": "Hf 0.000 0.000 0.000; C -0.672 2.709 -2.882; C -0.158 2.941 -1.468; C 1.171 3.681 -1.491; C -1.184 3.701 -0.640; O 0.057 1.688 -0.864; H -1.609 2.151 -2.857; H -0.847 3.657 -3.393; H 0.056 2.135 -3.457; H 1.910 3.110 -2.054; H 1.061 4.662 -1.957; H 1.543 3.818 -0.475; H -0.825 3.828 0.382; H -2.127 3.152 -0.610; H -1.374 4.688 -1.066; C -1.320 -3.081 -2.385; C -2.062 -1.960 -1.673; C -3.081 -2.524 -0.694; C -2.738 -1.041 -2.681; O -1.122 -1.207 -0.949; H -0.568 -2.668 -3.059; H -0.813 -3.718 -1.658; H -2.009 -3.697 -2.966; H -2.584 -3.158 0.042; H -3.833 -3.121 -1.214; H -3.587 -1.714 -0.165; H -3.249 -0.225 -2.166; H -3.473 -1.586 -3.276; H -1.996 -0.612 -3.357; C -0.327 -0.177 4.102; C -1.256 0.373 3.030; C -2.589 -0.360 3.044; C -1.463 1.869 3.215; O -0.650 0.163 1.779; H -0.167 -1.246 3.950; H -0.750 -0.028 5.097; H 0.641 0.325 4.055; H -2.435 -1.426 2.869; H -3.242 0.026 2.258; H -3.094 -0.235 4.004; H -0.505 2.390 3.172; H -2.106 2.263 2.426; H -1.930 2.082 4.179; S 2.337 -0.815 0.016; H 2.017 -1.932 0.693"}}, {"species": "tBuOH", "name": "tert-butanol", "formula": "C4H10O", "smiles": "CC(C)(C)O", "spin": "singlet"}], "run_times": ["search over shapes, conformers and spins, with the learned potential OrbMol-v2, 4 runs (3 to 57 atoms): 17 to 777 s each on 4 vCPUs (AMD EPYC).", "PBE0-D3(BJ) relaxations and vibrations, in the DFT code, 2 runs (45 to 57 atoms): 762 to 960 s each on 32 vCPUs (AMD EPYC).", "single points in four functionals, with PBE0's charges and bond orders, in the DFT code, 3 runs (45 to 60 atoms): 252 to 498 s each on 32 vCPUs (AMD EPYC).", "PBE0-D3(BJ) relaxations and vibrations, in the DFT code, 2 runs (3 to 15 atoms): 8 to 30 s each on 4 vCPUs (AMD EPYC).", "single points in four functionals, with PBE0's charges and bond orders, in the DFT code, 2 runs (3 to 15 atoms): 10 to 38 s each on 4 vCPUs (AMD EPYC).", "PBE0 single points without and with spin–orbit coupling, in the DFT code, 2 runs (45 to 57 atoms): 39 to 70 s each on 16 vCPUs (AMD EPYC).", "PBE0 single points without and with spin–orbit coupling, in the DFT code, 2 runs (3 to 15 atoms): 3 to 5 s each on 4 vCPUs (AMD EPYC).", "search for the saddle point, with the learned potential OrbMol-v2 (60 atoms): 4,484 s on 4 vCPUs (AMD EPYC).", "PBE0-D3(BJ) saddle search and vibrations, in the DFT code (60 atoms): 1,017 s on 32 vCPUs (Intel Xeon).", "PBE0 single points without and with spin–orbit coupling, in the DFT code (60 atoms): 74 s on 32 vCPUs (Intel Xeon)."]}